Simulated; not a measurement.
{"fragment": "Mo(NH)I3", "formula": "MoHNI3", "face": "β-Mo₂N(001)", "about": "Part of a network of reactions for the thermal atomic layer deposition of Mo2N on itself. The slab was cut from the crystal at rev-vdW-DF2's lattice (a = 4.244, c = 7.987 Å), and is 10.3 Å thick, with its lowest 67% of atoms held and Mo and N outermost. In rev-vdW-DF2 it had the lowest surface energy of 12 endings with the film's own formula, of 8 low-index faces that aren't polar, each in its smallest cell. In rev-vdW-DF2's tests of this slab with Cl, CO and an adatom, a finer k-mesh than the energies' moved an energy of adsorption by up to 0.03 eV (1.3%), a wider cell (where the site was the same) by 0.01 eV (0.4%), and more held layers by 0.01 eV (0.6%), where the percentages are of those energies' mean size. In rev-vdW-DF2 3.5% of the bulk crystal's phonon modes are imaginary, down to 125i cm⁻¹, so it may distort, though this slab didn't. By that functional's static energies this ending would take up more N wherever the film is stable, so a lone fragment here binds to a face that would probably be partly covered. Vibrations are taken on a rigid slab, so by the reduced mass the stretch of a bond to one of its N, other than H's, can be a quarter or more too low. The film is taken to be this form of the crystal, though it may grow in another, or be amorphous.", "method": "Plane-wave PAW DFT. rev-vdW-DF2 made the structures and vibrations, from starts that learned potentials proposed, and r²SCAN+rVV10, optB88-vdW and RPBE are single points on those structures. optB88-vdW is close kin to rev-vdW-DF2, so their agreement shows little, and RPBE has no dispersion, so it binds large fragments too weakly. A star marks what is adsorbed. Each fragment is alone in its cell on a clean face, where a film that grows is crowded and rough. Energies are electronic, with no zero-point energy unless they say so. The slab is Mo72N36, with its lowest 72 atoms held, in a cell of 1.08 nm² by 25 Å, with a dipole correction. Its k-mesh is 2×2 shifted for structures and 3×3 shifted for energies, which are extrapolated from a Gaussian smearing of 0.2 eV. Each energy had a search for lower electronic states. rev-vdW-DF2's also tested for a magnet, and the other methods have spin only where it found one. Free molecules and solids were relaxed in rev-vdW-DF2 too, in cells and meshes of their own, and each method has one cutoff for them and the slab. Atoms count as bonded within 1.22 times the sum of their covalent radii plus 0.1 Å, and hollows of different stacking aren't told apart. Wavenumbers are with the slab held still, so by the reduced mass the stretch of a bond to one of its atoms is too low, by up to about half where that atom is much the lighter.", "search": "The learned potential PET-MAD relaxed 112 starts, which were made by docking it at random sites. It then tried 96 changes to the lowest. Another learned potential relaxed 144 more starts. DFT relaxed 5 of the proposed structures.", "known_errors": ["Against 9 binding energies of H, O and small molecules on Ru, Rh and Ir, derived from measurements, the mean absolute error was 0.33 eV (29% of the mean size) in rev-vdW-DF2, 0.49 (43%) in r²SCAN+rVV10, 0.33 (29%) in optB88-vdW and 0.29 (25%) in RPBE. In rev-vdW-DF2, all of them were too strong. RPBE's error is mostly that of NH₃ and two alkanes, which it binds too weakly or not at all. In rev-vdW-DF2, 7 differences between them of over 0.2 eV (0.61 on average) were 25% off, and 100% had the right sign. So rev-vdW-DF2 missed our pass mark (0.2 eV and 25%, with differences under 50% off and 85% right in sign). Trends between faces are barely tested. No measured case had a halogen, a precursor or a large ligand, or was on Mo or a compound.", "In all 26 whole reactions that were checked against tabulated enthalpies (of metal halides, carbonyls and RuO₄), all four methods put the way from the gaseous precursor to the film too far uphill, by a mean 1.6 to 1.9 eV a molecule (47% to 57% of the mean size). Their spread doesn't show this error, and how it's shared among the steps is unknown.", "A random 75 early fragments were searched again, about three times as hard and from another seed. In rev-vdW-DF2 that found a state over 0.1 eV lower (3% of a mean formation energy) in 6 of them, by at most 0.8 eV. The larger ones among them had had about 50 to 65 starts on PET-MAD, where later ones have 112."], "first_starts_that_became_something_else_on_PET-MAD": {"Mo(NH)I2* + I*": 29, "Mo(NH)I* + 2 I*": 23, "Mo(NH)* + 3 I*": 1}, "formation_energy_eV": {"reaction": "Mo(solid) + 3 HI(g) + NH3(g) → Mo(NH)I3* + 2.5 H2(g)", "rev-vdW-DF2": -6.09, "r²SCAN+rVV10": -6.56, "optB88-vdW": -6.34, "RPBE": -3.94, "range": "2.62 eV, 46% of their mean size (0.47 eV without RPBE)", "signs": "agree"}, "in_rev-vdW-DF2": {"bonded": "Mo to 4 Mo; I to 1 Mo (×3); N to 1 Mo", "bonds_to_the_slab_Å": {"Mo1–Mo(s)": [2.85, 2.86, 2.87, 2.95], "I2–Mo(s)": [2.82], "I3–Mo(s)": [2.82], "I4–Mo(s)": [2.8], "N5–Mo(s)": [2.0]}, "own_bonds_Å": {"Mo1–I2": 2.85, "Mo1–I3": 2.86, "Mo1–I4": 2.92, "Mo1–N5": 1.87, "N5–H6": 1.03}, "bader_charge_e": -1.09, "bader_charges_e": {"Mo1": 0.88, "I2": -0.4, "I3": -0.41, "I4": -0.42, "N5": -1.11, "H6": 0.38}, "work_function_eV": {"clean": 4.15, "with_it": 4.17}, "d_band_centre_of_the_bonded_atoms_when_clean_eV": -0.3, "largest_move_of_a_slab_atom_Å": 0.15, "wavenumbers_cm-1": "33 37 44 61 70 72 99 108 117 127 154 167 232 465 482 672 756 3346", "poses_and_their_eV_above_it_on_the_structures_mesh": [["Mo to 4 Mo; I to 1 Mo (×3); N to 1 Mo", 0.0], ["Mo to 3 Mo; I to 4 Mo; I to 1 Mo; I to 2 Mo; N to 2 Mo", 0.19]], "structure_Å": "Mo1 0.00 0.00 1.77; I2 -1.99 1.90 2.51; I3 1.93 -1.98 2.51; I4 -2.00 -2.02 2.41; N5 1.33 1.32 1.79; H6 1.83 1.78 2.56; Mo(s) -1.50 -1.49 -0.29; Mo(s) 1.46 1.44 -0.20; Mo(s) -1.47 1.44 -0.22; Mo(s) 1.44 -1.49 -0.22"}, "doubts": ["Some of these results are doubtful; see the notes after them."], "notes_on_the_results": {"doubts": ["It had the program's warning on its electronic state: density in vacuum.", "In DFT 3 of its 5 starts didn't stay whole, and the lowest of those became Mo(NH)I* + 2 I*, so this minimum may be a high and short-lived one, whose energy is no guide to how strongly the face binds it."]}, "run_times": ["a search for a fragment's poses with the learned potential PET-MAD (114 atoms): 1,048 s on 16 vCPUs (AMD EPYC).", "relaxations with a learned potential, and not DFT (114 atoms): 28 s on one shared H100.", "rev-vdW-DF2 relaxation of a slab, 6 runs (108 to 114 atoms): 56 to 566 s each on 16 vCPUs (AMD EPYC, Intel Xeon).", "rev-vdW-DF2 single point on a slab, with a search for lower electronic states, 3 runs (108 to 114 atoms): 35 to 1,277 s each on 16 vCPUs (AMD EPYC, Intel Xeon).", "r²SCAN+rVV10 single point on a slab, with a search for lower electronic states, 2 runs (108 to 114 atoms): 332 to 397 s each on 16 vCPUs (Intel Xeon).", "optB88-vdW single point on a slab, with a search for lower electronic states, 2 runs (108 to 114 atoms): 208 to 247 s each on 16 vCPUs (Intel Xeon).", "RPBE single point on a slab, with a search for lower electronic states, 2 runs (108 to 114 atoms): 77 to 180 s each on 16 vCPUs (AMD EPYC, Intel Xeon).", "rev-vdW-DF2 force constants of an adsorbate by finite differences in the DFT code (114 atoms): 1,304 s on 16 vCPUs (Intel Xeon)."]}